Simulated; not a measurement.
{"material": "amorphous SiO₂/largely crystalline HfO₂ with an oxide layer of 50% Li and 50% U", "family": "dipole layers between amorphous silica and largely crystalline hafnia", "design": {"dopant": "Li", "codopant": "U", "share": 50}, "added_cations_1e14_per_cm2": {"Li": 3.63, "U": 3.63}, "method": "Learned potentials made this structure. NEP89 quenched the two films, and PET-MAD relaxed them, and then, with every mass set to 25 u, melted the middle of the stack at 5000 K, held it at 3200 K for 4.5 ps, cooled it to 1400 K in 9 ps and then to 100 K, and relaxed it. r²SCAN at 500 eV (PAW, Γ point, dipole correction) then relaxed it for up to 12 steps, towards 0.12 eV/Å. Atoms tagged 0 stayed where the potentials put them, and those tagged 2 moved as one body. The undoped stacks' and crystalline oxides' values were calculated beforehand in the DFT code, with the same PAW files. A threshold shift is the vacuum step of a blank, which is the same stack with a layer of HfO₂, less this stack's.", "check_against_measurements": "This method missed its check: for six elements, differences between mean shifts were 0.32 V off, where 0.25 was allowed and predicting no change gives 0.44. That supports a large change's direction, and not its size. The other quantities are unchecked. No measured shift was compared for Li. No measured shift was compared for U.", "limits": "There is no silicon channel, gate metal or fixed charge, and the layer was put at the interface by hand. The potentials have no explicit long-range electrostatics. PET-MAD's energies favour large dipoles more than r²SCAN's do, so it probably exaggerates differences between layers. The slab's free faces can set its gap. The melt's height is fixed by an assumed volume for each oxide, which the added thickness mostly repeats.", "note": "This is one small glass. Its step scatters from glass to glass by 0.6 to 1.2 V, depending on the layer, so only the mean of many is a prediction. A state's shares are as the DFT code divides it among the atoms, and another division would give other shares.", "zero_of_the_shifts": "The blank only adds HfO₂ to HfO₂, which should shift nothing, yet its vacuum step lies 0.26 ± 0.05 V from that of the stack with no layer, for an unknown cause. So the zero of these shifts is unsure by about that much, and those from the blank were mostly more negative than the measured ones.", "threshold_shift_of_all_cells_V": {"mean": -0.603, "standard_error": 0.077, "cells": 122, "mean_from_the_stack_with_no_layer": -0.338}, "left_out_of_the_mean_because": "the gap was under 0.2 eV", "r2SCAN": {"vacuum_step_hafnia_less_silica_eV": 1.809, "slab_gap_eV": 0.039, "highest_filled_state_shares": {"Si": 0.0, "O": 0.93, "Hf": 0.06, "U": 0.01, "Li": 0.0}, "lowest_empty_state_shares": {"Si": 0.0, "O": 0.08, "Hf": 0.0, "U": 0.91, "Li": 0.0}, "threshold_shift_V": -2.205, "largest_force_left_eV_per_angstrom": 0.1, "dopants": {"Li": {"effective_coordination_number": 2.91, "oxygen_bond_angstrom": 1.95, "share_of_its_oxygens_on_Si": 0.83, "share_of_its_oxygens_on_Hf": 0.33}, "U": {"effective_coordination_number": 4.67, "oxygen_bond_angstrom": 2.045, "share_of_its_oxygens_on_Si": 0.41, "share_of_its_oxygens_on_Hf": 0.68}}, "Si_O_Si_bridges": 37, "oxygens_on_one_Si": 22, "O_O_bonds": 0}, "structure_from_the_learned_potentials": {"cell_angstrom": [10.5, 10.5, 30.0], "elements": "Si O O Si Si Si Si O O Si Si O Si O O O O O O Si O O Si O O O O Si O Si O Si O O O O O O Si O O O Si O Si O Si Si O Si O Si Si O O Si O O O O O O O Si O Si O O O O O O O O O O Hf O O O O O O Hf Hf O Hf Hf Hf Hf O Hf O O Hf Hf Hf O O O O O O Hf Hf O O O O O O O Hf O O Hf O O O O O Hf O Hf O O O O O O O Hf O Hf O Hf Hf O O O Hf O Hf Hf U O O O O O O Li O O O U Li U O O Li O U O O Li", "tags": "1110011111001010100011011001101010001010101110000111001010011011011101011112112112111111121112112111212211211121221112212111221212211211211122111111111111111111111111", "positions_angstrom": [[1.202, 8.987, 11.808], [2.97, 1.925, 10.04], [2.052, 10.214, 11.073], [3.596, 3.694, 6.652], [5.059, 10.08, 8.472], [7.51, 3.373, 9.459], [2.14, 8.207, 14.659], [4.437, 0.925, 11.969], [0.208, 9.133, 17.767], [10.234, 6.384, 10.902], [6.963, 6.134, 8.239], [6.933, 4.547, 8.53], [7.528, 7.732, 10.874], [4.485, 0.013, 5.262], [3.011, 4.756, 13.433], [4.47, 0.942, 7.776], [0.778, 4.271, 15.077], [0.477, 1.61, 7.919], [4.698, 9.013, 7.324], [1.615, 8.083, 7.111], [3.249, 2.464, 18.006], [10.28, 5.988, 9.348], [4.222, 6.594, 6.605], [8.166, 3.688, 12.788], [6.339, 2.681, 10.394], [10.227, 4.294, 7.261], [6.672, 10.283, 8.638], [3.461, 0.507, 10.772], [5.048, 10.346, 17.632], [5.058, 1.201, 6.258], [10.232, 9.649, 12.028], [3.952, 9.093, 5.86], [10.048, 0.311, 9.766], [4.401, 7.62, 5.324], [2.312, 8.982, 5.902], [0.42, 6.954, 7.038], [8.518, 8.871, 16.63], [8.428, 6.353, 7.537], [3.047, 3.52, 9.547], [5.656, 6.439, 7.347], [8.75, 6.777, 11.384], [4.059, 3.789, 8.2], [3.623, 4.408, 14.962], [5.389, 3.973, 12.637], [4.14, 5.004, 12.236], [4.502, 2.638, 5.808], [7.608, 0.792, 7.74], [0.862, 3.185, 7.736], [8.03, 2.126, 8.611], [9.118, 10.179, 10.956], [0.867, 7.558, 11.071], [9.488, 3.712, 11.8], [9.959, 5.845, 7.777], [2.048, 3.235, 6.636], [8.366, 8.975, 10.215], [10.395, 0.1, 8.173], [6.803, 6.991, 9.611], [1.39, 3.783, 9.163], [3.802, 5.15, 6.004], [4.281, 9.937, 9.854], [7.2, 9.404, 18.563], [8.996, 0.065, 7.31], [8.774, 3.858, 10.321], [7.142, 2.592, 16.742], [0.916, 9.347, 7.912], [0.324, 3.0, 15.995], [3.514, 4.462, 10.787], [10.365, 2.418, 12.014], [6.688, 1.162, 6.423], [10.494, 5.069, 11.875], [2.917, 7.122, 7.52], [4.677, 6.487, 12.374], [5.071, 5.184, 15.03], [1.336, 3.207, 20.074], [9.883, 6.521, 17.554], [6.698, 0.083, 24.738], [5.668, 7.633, 13.918], [7.638, 6.469, 18.777], [8.628, 5.86, 23.098], [5.825, 7.698, 16.198], [3.606, 9.918, 20.61], [9.892, 3.819, 22.357], [2.966, 5.154, 16.266], [4.26, 6.749, 16.987], [8.851, 8.052, 18.726], [7.612, 3.81, 15.782], [5.458, 9.706, 19.804], [5.125, 6.473, 20.208], [0.164, 2.211, 21.535], [5.226, 5.66, 23.608], [9.036, 7.446, 20.889], [5.585, 2.189, 21.713], [6.196, 5.905, 21.843], [3.539, 9.251, 23.566], [2.368, 8.749, 19.096], [10.268, 5.768, 21.774], [7.565, 7.438, 22.392], [1.194, 0.623, 20.485], [4.418, 7.994, 18.806], [7.244, 6.429, 14.066], [6.611, 4.661, 24.582], [9.028, 2.223, 20.294], [0.331, 7.36, 22.862], [5.458, 9.702, 23.548], [6.575, 9.554, 16.439], [3.709, 4.922, 19.967], [7.372, 2.526, 22.649], [3.685, 7.235, 21.336], [2.426, 0.006, 18.104], [6.286, 8.186, 20.79], [1.95, 2.323, 22.483], [0.955, 8.176, 20.255], [2.703, 0.394, 22.311], [6.024, 7.73, 23.718], [9.167, 9.84, 19.972], [6.848, 4.583, 14.158], [3.947, 2.324, 20.504], [6.344, 0.115, 21.931], [4.584, 3.946, 22.585], [6.28, 1.135, 19.709], [3.472, 6.391, 24.11], [2.855, 3.905, 21.486], [5.207, 5.468, 18.152], [8.846, 4.909, 18.4], [8.507, 9.117, 23.01], [9.851, 0.651, 22.453], [1.079, 6.973, 14.907], [8.863, 2.247, 24.688], [10.032, 1.124, 18.092], [1.799, 5.486, 22.076], [4.419, 1.137, 23.135], [1.412, 1.676, 18.777], [1.652, 9.505, 15.48], [8.14, 0.775, 23.569], [3.657, 2.828, 15.075], [10.191, 9.12, 21.712], [8.265, 3.902, 23.783], [9.831, 5.066, 19.964], [9.538, 10.152, 14.464], [0.045, 3.96, 17.349], [2.422, 7.518, 22.866], [1.417, 9.45, 22.614], [4.876, 3.56, 18.952], [0.996, 5.847, 16.572], [8.225, 0.962, 19.094], [5.559, 2.674, 17.079], [7.896, 3.044, 18.13], [6.678, 8.258, 12.107], [1.414, 1.839, 16.467], [4.243, 0.188, 15.15], [2.068, 8.62, 13.082], [0.824, 1.624, 10.668], [7.537, 0.997, 16.684], [8.076, 0.575, 11.81], [3.658, 7.693, 14.938], [10.214, 10.152, 16.204], [7.947, 9.51, 13.378], [6.326, 1.935, 12.276], [6.218, 3.652, 20.293], [2.286, 7.196, 17.613], [1.112, 5.218, 13.543], [6.488, 1.909, 14.083], [3.71, 1.213, 16.533], [9.73, 2.029, 15.366], [6.472, 9.413, 14.426], [9.673, 1.511, 13.584]]}, "structure_after_r2SCAN": {"cell_angstrom": [10.5, 10.5, 30.0], "elements": "Si O O Si Si Si Si O O Si Si O Si O O O O O O Si O O Si O O O O Si O Si O Si O O O O O O Si O O O Si O Si O Si Si O Si O Si Si O O Si O O O O O O O Si O Si O O O O O O O O O O Hf O O O O O O Hf Hf O Hf Hf Hf Hf O Hf O O Hf Hf Hf O O O O O O Hf Hf O O O O O O O Hf O O Hf O O O O O Hf O Hf O O O O O O O Hf O Hf O Hf Hf O O O Hf O Hf Hf U O O O O O O Li O O O U Li U O O Li O U O O Li", "tags": "1110011111001010100011011001101010001010101110000111001010011011011101011112112112111111121112112111212211211121221112212111221212211211211122111111111111111111111111", "positions_angstrom": [[1.188, 8.962, 11.817], [2.948, 1.889, 10.008], [2.053, 10.185, 11.079], [3.596, 3.694, 6.652], [5.059, 10.08, 8.472], [7.495, 3.367, 9.456], [2.07, 8.07, 14.649], [4.442, 0.939, 11.942], [0.177, 8.866, 17.732], [10.216, 6.348, 10.909], [6.963, 6.134, 8.239], [6.933, 4.547, 8.53], [7.508, 7.699, 10.892], [4.485, 0.013, 5.262], [2.997, 4.561, 13.419], [4.47, 0.942, 7.776], [0.686, 4.033, 14.959], [0.477, 1.61, 7.919], [4.698, 9.013, 7.324], [1.615, 8.083, 7.111], [2.948, 2.276, 17.969], [10.274, 5.971, 9.349], [4.222, 6.594, 6.605], [8.137, 3.586, 12.788], [6.306, 2.657, 10.36], [10.227, 4.294, 7.261], [6.672, 10.283, 8.638], [3.45, 0.488, 10.766], [4.81, 10.271, 17.722], [5.058, 1.201, 6.258], [10.23, 9.669, 12.027], [3.952, 9.093, 5.86], [10.046, 0.282, 9.757], [4.401, 7.62, 5.324], [2.312, 8.982, 5.902], [0.42, 6.954, 7.038], [8.396, 9.034, 16.819], [8.428, 6.353, 7.537], [3.041, 3.494, 9.544], [5.656, 6.439, 7.347], [8.734, 6.742, 11.387], [4.059, 3.789, 8.2], [3.549, 4.158, 14.962], [5.411, 3.876, 12.596], [4.125, 4.896, 12.259], [4.502, 2.638, 5.808], [7.608, 0.792, 7.74], [0.862, 3.185, 7.736], [8.03, 2.126, 8.611], [9.11, 10.167, 10.952], [0.827, 7.544, 11.066], [9.473, 3.653, 11.808], [9.959, 5.845, 7.777], [2.048, 3.235, 6.636], [8.343, 8.957, 10.246], [10.395, 0.1, 8.173], [6.797, 6.985, 9.604], [1.39, 3.783, 9.163], [3.802, 5.15, 6.004], [4.274, 9.926, 9.845], [6.86, 9.229, 18.603], [8.996, 0.065, 7.31], [8.741, 3.843, 10.338], [6.862, 2.529, 16.848], [0.916, 9.347, 7.912], [0.181, 2.797, 15.897], [3.516, 4.409, 10.787], [10.362, 2.364, 11.979], [6.688, 1.162, 6.423], [10.466, 5.021, 11.87], [2.917, 7.122, 7.52], [4.64, 6.381, 12.411], [5.022, 4.882, 15.029], [0.847, 2.894, 20.114], [9.816, 6.344, 17.441], [6.203, -0.284, 24.733], [5.6, 7.527, 13.975], [7.574, 6.336, 18.499], [8.133, 5.493, 23.093], [5.656, 7.581, 16.23], [3.225, 9.676, 20.626], [9.397, 3.452, 22.352], [2.879, 4.967, 16.218], [4.072, 6.62, 17.019], [8.871, 7.824, 18.721], [7.475, 3.698, 15.889], [5.114, 9.498, 19.89], [4.476, 6.32, 20.22], [-0.318, 1.85, 21.544], [4.731, 5.293, 23.603], [8.529, 7.11, 20.918], [5.102, 1.857, 21.716], [5.538, 5.634, 21.8], [3.044, 8.884, 23.561], [1.946, 8.482, 19.159], [9.769, 5.401, 21.762], [7.07, 7.071, 22.387], [0.86, 0.288, 20.492], [4.086, 7.874, 18.765], [7.177, 6.32, 14.133], [6.115, 4.294, 24.577], [8.536, 1.855, 20.313], [-0.165, 6.994, 22.857], [4.963, 9.335, 23.543], [6.33, 9.471, 16.465], [3.242, 4.65, 20.02], [6.877, 2.159, 22.643], [2.844, 7.135, 21.048], [2.242, -0.237, 18.116], [5.78, 7.872, 20.821], [1.455, 1.956, 22.478], [0.254, 7.85, 20.02], [2.207, 0.028, 22.306], [5.529, 7.363, 23.713], [8.852, 9.612, 19.988], [6.817, 4.473, 14.216], [3.474, 2.027, 20.434], [5.849, -0.252, 21.926], [4.089, 3.58, 22.58], [5.991, 0.905, 19.794], [2.977, 6.024, 24.105], [2.367, 3.554, 21.497], [4.868, 5.354, 18.309], [8.674, 4.733, 18.226], [8.012, 8.75, 23.004], [9.356, 0.284, 22.448], [1.021, 6.815, 14.825], [8.368, 1.88, 24.682], [9.858, 0.89, 18.091], [1.304, 5.119, 22.07], [3.924, 0.77, 23.129], [1.231, 1.404, 18.858], [1.665, 9.373, 15.512], [7.645, 0.408, 23.564], [3.492, 2.568, 15.06], [9.676, 8.754, 21.759], [7.77, 3.535, 23.778], [9.515, 4.824, 19.882], [9.563, 9.801, 14.499], [-0.117, 3.768, 17.221], [1.927, 7.151, 22.861], [0.922, 9.083, 22.609], [4.48, 3.377, 19.0], [0.882, 5.641, 16.484], [7.887, 0.643, 19.022], [5.272, 2.63, 17.116], [7.631, 2.902, 18.228], [6.648, 8.163, 12.129], [1.207, 1.587, 16.412], [4.458, -0.029, 15.284], [2.035, 8.574, 13.088], [0.852, 1.588, 10.674], [7.2, 0.941, 16.679], [8.088, 0.64, 11.74], [3.573, 7.514, 14.916], [10.187, 10.097, 16.251], [8.086, 8.999, 13.569], [6.343, 1.908, 12.237], [5.763, 3.351, 20.376], [2.079, 6.943, 17.607], [1.113, 5.102, 13.525], [6.44, 1.852, 14.037], [3.538, 0.958, 16.56], [9.591, 1.802, 15.256], [6.522, 9.213, 14.459], [9.694, 1.222, 13.482]]}, "run_times": ["melt and quench of 2 cells with the learned potential PET-MAD, 64 runs (166 atoms): 2,204 to 5,526 s each on 4 vCPUs (AMD EPYC, Intel Xeon).", "r²SCAN relaxation, 127 runs (166 atoms): 460 to 5,782 s each on 16 vCPUs (AMD EPYC, Intel Xeon).", "HSE06 single point, 4 runs (166 atoms): 668 to 1,312 s each on 16 vCPUs (AMD EPYC, Intel Xeon)."]}